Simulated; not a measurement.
{"formula": "K(NH3)OH", "space_group": "C2/m", "property": "relaxed structure and formation energy", "method": {"name": "r²SCAN+rVV10", "program": "dft", "known_error": "On layered crystals in our tests, it missed measured formation enthalpies by 0.08 eV per atom and volumes by 1.9% on average. Its competing phases and elements may have used any of our builds. Put on one zero, their energies agreed within 0.13 meV per atom in nine of ten, but about one magnetic run in fifty ended in another state."}, "notes": ["A learned potential took the relaxation's first steps, and DFT finished it. No distortion of lower symmetry was looked for, except any that an order of spins or orbitals brings, so the crystal may be unstable against one.", "The hull is built from a list of measured and predicted phases of these elements, in the same method. Most of those were relaxed by a learned potential and then loosely by DFT, which in a few left the potential's cell as it was.", "The formation energy leaves out zero-point energy, which matters with so much hydrogen, and in our tests those of compounds rich in N–H bonds lay 0.06 to 0.19 eV per atom below their measured enthalpies.", "A label such as H1 counts that element's sites, in the structure's order.", "The formation energy is relative to bcc K, O₂ molecules, N₂ molecules and H₂ molecules.", "Our list of phases has no other structure of this formula, so none was compared.", "The gap in r²SCAN+rVV10 is typically 20 to 30% too narrow, by our tests."], "structure": {"cell": {"a": 8.43, "b": 4.877, "c": 7.887, "beta": 115.9}, "sites": [["K", "4i", 0.0915, 0, 0.3322], ["O", "4i", 0.2361, 0, 0.7049], ["N", "4i", 0.3643, 0, 0.1494], ["H", "4i", 0.3159, 0, 0.0059], ["H", "4i", 0.3641, 0, 0.7609], ["H", "8j", 0.1838, 0.3292, 0.8118]], "relaxed_in": "r²SCAN+rVV10", "before_relaxation": {"source": "a calculated one from the Alexandria database", "space_group": "C2/m", "cell": {"a": 8.602, "b": 4.938, "c": 8.189, "beta": 114.99}, "sites": [["K", "4i", 0.0951, 0, 0.3402], ["O", "4i", 0.2323, 0, 0.7032], ["N", "4i", 0.3712, 0, 0.1543], ["H", "4i", 0.3234, 0, 0.0161], ["H", "4i", 0.3584, 0, 0.7599], ["H", "8j", 0.1776, 0.3302, 0.8085]]}}, "values": {"formation_energy_eV_per_atom": -0.831, "energy_above_hull_meV_per_atom": 12, "cohesive_energy_eV_per_atom": 3.39, "band_gap_eV": 4.4, "gap_is_direct": false, "least_direct_gap_eV": 4.49, "density_g_per_cm3": 1.67, "volume_Å3_per_atom": 10.42, "magnetic_order": "none", "dimensions_of_bonding": 2, "is_polar": false, "nearest_neighbours_Å": {"O–H": 0.97, "N–H": 1.02, "K–O": 2.65}, "neighbours": {"K": "4 O (2 at 2.65 and 2 at 2.92 Å) and 3 N (2 at 3.05 and 1 at 3.20 Å)", "O": "1 H at 0.97 Å and 4 K (2 at 2.65 and 2 at 2.92 Å)", "N": "3 H (1 at 1.02 and 2 at 1.03 Å) and 3 K (2 at 3.05 and 1 at 3.20 Å)", "H1": "1 N at 1.02 Å, facing 1 O at 2.17 Å (N–H···O 175°)", "H2": "1 O at 0.97 Å, facing 1 N at 2.08 Å (O–H···N 174°)", "H3": "1 N at 1.03 Å, facing 1 O at 1.95 Å (N–H···O 171°)"}, "shortest_distances_of_other_pairs_Å": {"K–K": 3.6}, "lowest_mixture_of_other_formulas": [{"formula": "NH3", "space_group": "P2_13", "share_of_atoms": 0.571, "formation_energy_eV_per_atom": -0.365, "structure_is_from": "the Materials Project"}, {"formula": "KOH", "space_group": "P2_1/c", "share_of_atoms": 0.429, "formation_energy_eV_per_atom": -1.481, "structure_is_from": "the Materials Project"}], "energy_above_that_mixture_meV_per_atom": 12}, "notes_on_the_results": {"notes": ["The strongest bonds, judged by their lengths, form layers and separate NH₃ groups, and the shortest contact between those is O–H at 1.95 Å. Between atoms other than H it is O–N at 2.97 Å.", "No moments survive from a start with parallel spins.", "The band gap is indirect, from the zone-boundary point k = (0.5, 0.5, −0.5) to Γ. The least direct gap lies at Γ. Here k is in the reciprocal axes of the conventional cell."]}, "run_times": {"relaxation_and_ground_state": ["The learned potential PET-MAD, first guess at the structure, which DFT may not use (14 atoms): 13 s on 4 vCPUs (AMD EPYC).", "r²SCAN+rVV10 single point (14 atoms, 72 k-points, spin-polarised): 13 s on 4 vCPUs (Intel Xeon).", "r²SCAN+rVV10 relaxation, 2 runs (14 atoms): 9 s (288 k-points, 2 steps) and 15 s (72 k-points, 11 steps) on 16 vCPUs (Intel Xeon).", "r²SCAN+rVV10 single point with band energies (14 atoms, 75 k-points, bands at 129 k-points): 7 s on 16 vCPUs (Intel Xeon).", "r²SCAN+rVV10 single point with band energies, 2 runs (14 atoms, 75 k-points): 5 s (bands at 15 k-points) and 9 s (bands at 42 k-points) on 4 vCPUs (Intel Xeon).", "Together these used 11 vCPU-minutes."]}}